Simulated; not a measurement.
{"formula": "Ca3FeRhO6", "space_group": "R-3c", "property": "infrared spectrum", "method": {"name": "r²SCAN+U (U = 2.5 eV on Fe), from the harmonic vibrations at Γ and the Born charges, with those charges from Berry phases, and with the electronic permittivity in HSE06", "program": "dft", "known_error": "In our tests of r²SCAN on 200 measured infrared and Raman lines of 41 crystals, half of the frequencies were within 1.6% and nine in ten within 7%, soft ones worst, but no intensity was compared with a measurement; none of those tests was on a magnet."}, "notes": ["In our tests HSE06's electronic permittivity was 5% below the measured one in MnO, and 7 to 25% below PBEsol+U's in four oxides.", "By symmetry, the optical modes are 4A1g + 10Eg, seen in Raman spectra alone; 6A2u + 11Eu, seen in infrared spectra alone; and 5A1u + 6A2g, seen in neither.", "Only a few kinds of bond are examined in naming a mode's motion, so it may also stretch others.", "The magnetic order has less symmetry than the atoms, and the modes are averaged over its domains, so any splitting that it causes is left out.", "The lines are at their harmonic, transverse frequencies. Stability away from Γ wasn't calculated. Intensities are areas, averaged over directions and for a mole of the formula as it's written. A relative one has the largest as 100, and is null where symmetry forbids the line. Brackets give the direction of the field that is absorbed. Only the main shares of the kinetic energy are given.", "The remaining notes are on the crystal's structure and ground state.", "In our tests on oxides, the gap in r²SCAN with a U missed measured ones by 0.5 eV on average, and was about as often too wide as too narrow.", "r²SCAN+U can choose the wrong magnetic order, or give one to a crystal that really has none."], "caution": "Some of these results are doubtful; see the notes after them.", "structure": {"cell": {"a": 9.144, "c": 10.783}, "sites": [["Ca", "18e", 0.3691, 0, 0.25], ["Fe", "6a", 0, 0, 0.25], ["Rh", "6b", 0, 0, 0], ["O", "36f", 0.0204, 0.1785, 0.3792]], "relaxed_in": "r²SCAN+U (U = 2.5 eV on Fe)", "starting_structure": "a measured one from the Crystallography Open Database"}, "values": {"infrared_active_lines": 17, "strongest_line_cm-1": 280, "its_intensity_km_per_mol": 1517, "total_intensity_km_per_mol": 7685, "highest_polar_longitudinal_frequency_cm-1": 685, "lines": [{"frequency_cm-1": 144, "symmetry": "A2g", "relative_intensity": null, "raman_active": false, "kinetic_energy": "Ca 72%, Fe 16%"}, {"frequency_cm-1": 146, "symmetry": "Eg", "relative_intensity": null, "raman_active": true, "kinetic_energy": "Ca 39%, Fe 38%, O 23%"}, {"frequency_cm-1": 152, "symmetry": "Eu (⊥ c)", "relative_intensity": 0, "raman_active": false, "kinetic_energy": "Rh 53%, O 24%, Ca 22%"}, {"frequency_cm-1": 159, "symmetry": "A2u (∥ c)", "relative_intensity": 6, "raman_active": false, "kinetic_energy": "Ca 71%, Fe 18%"}, {"frequency_cm-1": 172, "symmetry": "Eg", "relative_intensity": null, "raman_active": true, "kinetic_energy": "Ca 68%, O 18%"}, {"frequency_cm-1": 175, "symmetry": "Eu (⊥ c)", "relative_intensity": 1, "raman_active": false, "kinetic_energy": "Ca 73%, Rh 16%"}, {"frequency_cm-1": 176, "symmetry": "A2u (∥ c)", "relative_intensity": 12, "raman_active": false, "kinetic_energy": "Ca 86%"}, {"frequency_cm-1": 189, "symmetry": "A1g", "relative_intensity": null, "raman_active": true, "kinetic_energy": "Ca 98%"}, {"frequency_cm-1": 196, "symmetry": "A2g", "relative_intensity": null, "raman_active": false, "kinetic_energy": "O 80%, Ca 18%"}, {"frequency_cm-1": 198, "symmetry": "Eg", "relative_intensity": null, "raman_active": true, "kinetic_energy": "Ca 67%, O 29%"}, {"frequency_cm-1": 214, "symmetry": "A1g", "relative_intensity": null, "raman_active": true, "kinetic_energy": "O 99%"}, {"frequency_cm-1": 215, "symmetry": "Eu (⊥ c)", "relative_intensity": 29, "raman_active": false, "kinetic_energy": "Rh 32%, Ca 32%, Fe 30%"}, {"frequency_cm-1": 219, "symmetry": "A2g", "relative_intensity": null, "raman_active": false, "kinetic_energy": "Ca 63%, Fe 27%"}, {"frequency_cm-1": 221, "symmetry": "Eu (⊥ c)", "relative_intensity": 97, "raman_active": false, "kinetic_energy": "Ca 67%, O 22%"}, {"frequency_cm-1": 222, "symmetry": "A1u", "relative_intensity": null, "raman_active": false, "kinetic_energy": "Rh 44%, Ca 30%, O 27%"}, {"frequency_cm-1": 227, "symmetry": "A2u (∥ c)", "relative_intensity": 0, "raman_active": false, "kinetic_energy": "O 97%"}, {"frequency_cm-1": 250, "symmetry": "Eu (⊥ c)", "relative_intensity": 1, "raman_active": false, "kinetic_energy": "Ca 48%, Fe 34%"}, {"frequency_cm-1": 253, "symmetry": "Eg", "relative_intensity": null, "raman_active": true, "kinetic_energy": "O 56%, Ca 43%"}, {"frequency_cm-1": 255, "symmetry": "Eg", "relative_intensity": null, "raman_active": true, "kinetic_energy": "O 52%, Ca 39%", "motion": "stretches Fe–O"}, {"frequency_cm-1": 258, "symmetry": "A2g", "relative_intensity": null, "raman_active": false, "kinetic_energy": "O 49%, Ca 33%, Fe 18%"}, {"frequency_cm-1": 274, "symmetry": "A1u", "relative_intensity": null, "raman_active": false, "kinetic_energy": "Rh 36%, O 34%, Ca 30%"}, {"frequency_cm-1": 280, "symmetry": "A2u (∥ c)", "relative_intensity": 100, "raman_active": false, "kinetic_energy": "Fe 62%, O 15%"}, {"frequency_cm-1": 291, "symmetry": "A1u", "relative_intensity": null, "raman_active": false, "kinetic_energy": "O 61%, Ca 39%"}, {"frequency_cm-1": 310, "symmetry": "Eu (⊥ c)", "relative_intensity": 0, "raman_active": false, "kinetic_energy": "O 73%, Ca 21%"}, {"frequency_cm-1": 310, "symmetry": "Eg", "relative_intensity": null, "raman_active": true, "kinetic_energy": "O 69%, Fe 16%"}, {"frequency_cm-1": 343, "symmetry": "Eu (⊥ c)", "relative_intensity": 16, "raman_active": false, "kinetic_energy": "O 87%"}, {"frequency_cm-1": 372, "symmetry": "Eg", "relative_intensity": null, "raman_active": true, "kinetic_energy": "O 56%, Ca 27%, Fe 18%"}, {"frequency_cm-1": 380, "symmetry": "Eu (⊥ c)", "relative_intensity": 30, "raman_active": false, "kinetic_energy": "O 82%"}, {"frequency_cm-1": 382, "symmetry": "A2u (∥ c)", "relative_intensity": 50, "raman_active": false, "kinetic_energy": "O 76%, Rh 22%", "motion": "stretches Fe–O"}, {"frequency_cm-1": 384, "symmetry": "Eg", "relative_intensity": null, "raman_active": true, "kinetic_energy": "O 98%"}, {"frequency_cm-1": 389, "symmetry": "A2g", "relative_intensity": null, "raman_active": false, "kinetic_energy": "O 52%, Fe 36%", "motion": "stretches Fe–O"}, {"frequency_cm-1": 398, "symmetry": "Eu (⊥ c)", "relative_intensity": 0, "raman_active": false, "kinetic_energy": "O 93%"}, {"frequency_cm-1": 468, "symmetry": "A1g", "relative_intensity": null, "raman_active": true, "kinetic_energy": "O 100%", "motion": "stretches Fe–O"}, {"frequency_cm-1": 507, "symmetry": "A1u", "relative_intensity": null, "raman_active": false, "kinetic_energy": "O 92%", "motion": "stretches Fe–O"}, {"frequency_cm-1": 547, "symmetry": "A2u (∥ c)", "relative_intensity": 56, "raman_active": false, "kinetic_energy": "O 76%, Rh 21%", "motion": "stretches Rh–O"}, {"frequency_cm-1": 553, "symmetry": "Eu (⊥ c)", "relative_intensity": 14, "raman_active": false, "kinetic_energy": "O 81%, Rh 19%", "motion": "stretches Rh–O"}, {"frequency_cm-1": 590, "symmetry": "A1u", "relative_intensity": null, "raman_active": false, "kinetic_energy": "O 87%", "motion": "stretches Rh–O"}, {"frequency_cm-1": 598, "symmetry": "Eu (⊥ c)", "relative_intensity": 95, "raman_active": false, "kinetic_energy": "O 84%", "motion": "stretches Rh–O"}, {"frequency_cm-1": 600, "symmetry": "Eg", "relative_intensity": null, "raman_active": true, "kinetic_energy": "O 100%", "motion": "stretches Rh–O"}, {"frequency_cm-1": 629, "symmetry": "Eg", "relative_intensity": null, "raman_active": true, "kinetic_energy": "O 99%", "motion": "stretches Rh–O"}, {"frequency_cm-1": 631, "symmetry": "A2g", "relative_intensity": null, "raman_active": false, "kinetic_energy": "O 99%", "motion": "stretches Rh–O"}, {"frequency_cm-1": 660, "symmetry": "A1g", "relative_intensity": null, "raman_active": true, "kinetic_energy": "O 99%", "motion": "stretches Rh–O"}]}, "ground_state": {"method": "r²SCAN+U", "program": "dft", "energy_above_hull_meV_per_atom": 10, "magnetic_order": "antiferromagnetic"}, "notes_on_the_results": {"notes": ["The second strongest line, at 221 cm⁻¹, is 97% as strong as the strongest, so a small error could make them change places.", "The Born charges, as means over directions and each element's atoms, are 2.66 for Ca, 3.38 for Fe, 1.27 for Rh and −2.10 for O. A line's dipole needn't follow from the mean Born charges, since their principal values run from 1.95 to 6.24 for Fe and from −2.84 to −1.36 for O."]}, "run_times": {"this_property": ["r²SCAN+U finite-difference Γ-point phonons with their ground state (44 atoms, 36 k-points, spin-polarised): 88 min on 16 vCPUs (AMD EPYC).", "r²SCAN+U single point with Berry-phase polarisation, 34 runs (44 atoms, 80 k-points, spin-polarised): 4.6 to 13 min each on 16 vCPUs, summing to 4.7 h.", "HSE06 single point (44 atoms, 12 k-points, spin-polarised): 77 s on 16 vCPUs (AMD EPYC).", "HSE06 DFPT permittivity and Born charges with their ground state, stopped by an error (44 atoms, 12 k-points, spin-polarised): 33 min on 32 vCPUs (AMD EPYC).", "HSE06 DFPT permittivity and Born charges with their ground state (44 atoms, 12 k-points, spin-polarised): 38 min on 32 vCPUs (AMD EPYC).", "Together these used 137 vCPU-hours."]}}